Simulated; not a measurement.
{"formula": "Ca3Al2P4", "space_group": "Pnnm", "property": "relaxed structure and formation energy", "method": {"name": "r²SCAN", "program": "dft", "known_error": "On compounds other than oxides and halides in our tests, it missed measured formation enthalpies by 0.06 eV per atom and volumes by 1.6% on average. Its competing phases and elements may have used any of our builds. Put on one zero, their energies agreed within 0.13 meV per atom in nine of ten, but about one magnetic run in fifty ended in another state."}, "notes": ["A learned potential took the relaxation's first steps, and DFT finished it. No distortion of lower symmetry was looked for, except any that an order of spins or orbitals brings, so the crystal may be unstable against one.", "The hull is built from a list of measured and predicted phases of these elements, in the same method. Most of those were relaxed by a learned potential and then loosely by DFT, which in a few left the potential's cell as it was.", "A label such as Ca1 counts that element's sites, in the structure's order.", "The formation energy is relative to fcc Ca, fcc Al and black P (measured enthalpies usually start from red P or else from white P, which lies higher).", "The gap in r²SCAN is typically 20 to 30% too narrow, by our tests."], "caution": "Some of these results are doubtful; see the notes after them.", "structure": {"cell": {"a": 6.6, "b": 15.237, "c": 3.987}, "sites": [["Ca", "2a", 0, 0, 0], ["Ca", "4g", 0.2902, 0.2002, 0], ["Al", "4g", 0.1226, 0.4182, 0], ["P", "4g", 0.234, 0.5667, 0], ["P", "4g", 0.2621, 0.8392, 0]], "relaxed_in": "r²SCAN", "before_relaxation": {"source": "a calculated one from the Open Quantum Materials Database", "space_group": "Pnnm", "cell": {"a": 6.611, "b": 15.242, "c": 3.996}, "sites": [["Ca", "2a", 0, 0, 0], ["Ca", "4g", 0.2939, 0.2006, 0], ["Al", "4g", 0.1231, 0.4181, 0], ["P", "4g", 0.2351, 0.5676, 0], ["P", "4g", 0.2605, 0.8389, 0]]}}, "values": {"formation_energy_eV_per_atom": -1.193, "energy_above_hull_meV_per_atom": 0, "cohesive_energy_eV_per_atom": 4.19, "band_gap_eV": 1.27, "gap_is_direct": true, "least_direct_gap_eV": 1.27, "density_g_per_cm3": 2.47, "volume_Å3_per_atom": 22.28, "magnetic_order": "none", "dimensions_of_bonding": 3, "is_polar": false, "nearest_neighbours_Å": {"Al–P": 2.36, "Ca–P": 2.84}, "neighbours": {"Ca1": "6 P (4 at 2.84 and 2 at 3.00 Å) [CaP₆ octahedron, angles 86 to 94°]", "Ca2": "6 P (5 at 2.85 to 3.01 and 1 at 3.69 Å), 3 Al (2 at 3.47 and 1 at 3.50 Å) and 1 Ca at 3.60 Å [CaP₆ octahedron, uneven bonds, angles 80 to 105°]", "Al": "4 P (1 at 2.36, 1 at 2.38 and 2 at 2.45 Å) [AlP₄ tetrahedron, angles 102 to 112°]", "P1": "2 Al at 2.36 and 2.38 Å (78° apart) and 4 Ca (2 at 2.84 and 2 at 2.85 Å)", "P2": "2 Al at 2.45 Å (109° apart) and 5 Ca (4 at 2.93 to 3.01 and 1 at 3.69 Å)"}, "shortest_distances_of_other_pairs_Å": {"Al–Al": 2.97, "Ca–Al": 3.43}, "lowest_mixture_of_other_formulas": [{"formula": "Ca3AlP3", "space_group": "Pnma", "share_of_atoms": 0.778, "formation_energy_eV_per_atom": -1.277, "structure_is_by_analogy": true}, {"formula": "AlP", "space_group": "F-43m", "share_of_atoms": 0.222, "formation_energy_eV_per_atom": -0.746, "structure_is_from": "the Materials Project"}], "energy_above_that_mixture_meV_per_atom": -34}, "measured": ["Measured on Ca3Al2P4 (monoclinic, C2/c): density 2.474 g/cm³ (200 K, calculated from X-ray cell)."], "notes_on_the_results": {"notes": ["Through its 6 P, Ca1 shares faces with 2 Ca, edges with 2 Ca and 4 Al, and corners with 10 Ca (Ca–P–Ca 122 to 141°) and 4 Al. Through its 6 P, Ca2 shares a face with 1 Ca, edges with 6 Ca and 3 Al, and corners with 7 Ca (Ca–P–Ca 122 to 159°) and 6 Al. Through its 4 P, Al shares edges with 5 Ca and 1 Al, and corners with 8 Ca and 2 Al (Al–P–Al 109°).", "Another structure of this formula, one from the Materials Project in space group C2/c, lies 1 meV per atom below the crystal, which counts as a tie, and has nearly the same volume.", "No moments survive from a start with parallel spins.", "The band gap is direct, at Γ."]}, "run_times": {"relaxation_and_ground_state": ["The learned potential PET-MAD, first guess at the structure, which DFT may not use (18 atoms): 13 s on 4 vCPUs (AMD EPYC).", "r²SCAN single point, 2 runs (18 atoms): 20 s (24 k-points, spin-polarised) and 20 s (100 k-points) on 4 vCPUs (AMD EPYC).", "r²SCAN relaxation (18 atoms, 24 k-points, 5 steps): 20 s on 4 vCPUs (AMD EPYC).", "r²SCAN single point with band energies (18 atoms, 24 k-points, bands at 57 k-points): 11 s on 16 vCPUs (AMD EPYC).", "r²SCAN single point with band energies (18 atoms, 24 k-points, bands at 4 k-points): 7 s on 4 vCPUs (AMD EPYC).", "Together these used 8.3 vCPU-minutes."]}}